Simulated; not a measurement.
{"formula": "SrMg11Au", "space_group": "C2/m", "property": "Bader charges", "method": {"name": "r²SCAN, with Bader's analysis of the density", "program": "our DFT code", "known_error": "In our tests on over 100 crystals, our DFT code's and VASP's mean charges of an element differed by 0.01 e in the median, and by about 0.3 e at most, in perchlorates, where our DFT code's match a calculation with all the electrons."}, "notes": ["A Bader charge is not an oxidation state: in a salt it's usually smaller, and in an alloy it also counts how the atoms share the space.", "Our own script averages the atoms' charges, and gives any maximum of the density on a bond between two like atoms of a non-metal or metalloid to those atoms.", "Electrons between the atoms, as in an electride, count as an atom's unless the density has a maximum there.", "The values leave out spin–orbit coupling."], "caution": "Some of these results are doubtful; see the notes after them.", "values": {"mean_charges_e": {"Sr": 1.26, "Mg": null, "Au": -5.16}, "mean_basin_volumes_Å3": {"Sr": 22.5, "Mg": 16.6, "Au": 67.6}, "electrons_outside_the_atoms_per_formula_unit": null}, "structure": {"cell": {"a": 5.771, "b": 14.554, "c": 7.779, "beta": 110.43}, "sites": [["Sr", "2a", 0, 0, 0], ["Mg", "2c", 0, 0, 0.5], ["Mg", "4e", 0.25, 0.25, 0], ["Mg", "8j", 0.1004, 0.3937, 0.2261], ["Mg", "8j", 0.1827, 0.1728, 0.3602], ["Au", "2d", 0, 0.5, 0.5]], "relaxed_in": "r²SCAN", "starting_structure": "a calculated one from the Alexandria database"}, "ground_state": {"method": "r²SCAN", "program": "our DFT code", "energy_above_hull_meV_per_atom": 24, "magnetic_order": "none"}, "notes_on_the_results": {"notes": ["The density has maxima away from the nuclei, whose 3.30 electrons per formula unit belong to no atom.", "Some are so faint that a small change of the density could remove them. Mg has +0.65 e with them and about +0.35 without, so its charge is not settled.", "The basins leave out 11% of the cell, where the density is under 0.001 electrons per bohr³ or belongs to no atom."]}, "run_times": {"this_property": ["Our DFT code, r²SCAN single point with Bader charges (13 atoms, 375 k-points): 32 s on 16 vCPUs (AMD EPYC)."]}}